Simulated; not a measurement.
{"formula": "Au2GaBr6", "space_group": "C2/c", "property": "orbital make-up of the electronic states", "method": {"name": "r²SCAN+rVV10, with Löwdin's projections of the states", "program": "our DFT code", "known_error": "In our tests on 61 crystals, our DFT code and VASP agreed within 0.05 eV on a centre and 1 point on a share nine times in ten, but another choice of orbitals often changes a share by 10 to 60% of itself, and typically moves a centre by 0.1 eV, or by 0.3 for an early metal's d and 0.7 for a metal's p."}, "notes": ["Our DFT code projects the states on free atoms' orbitals, made orthogonal by Löwdin's method, and our own script averages over energy, so counts and shares are approximate.", "A shell's centre is the mean energy of the middle 80% of its filled states, over all its element's atoms, and its marks are the means around their 10% and 90% points. Its count includes its share of the bonds, so a formally empty shell has one too.", "Energies are from the Fermi level, and states are counted down to −12 eV, or −17 for Ga 4s, Ga 4p and Br 4p. A shell may have gaps between its marks, so its centre is a mean and needn't be a level. Weight in a distant band can pull a mark far out, and the centre too.", "Densities of states are of both spins, and are converged to about 5%, except beside narrow peaks and in dips. Those at the Fermi level are averaged over about 0.1 eV, so beside a steep edge they take in its tail.", "The rest of the states lies in shells that aren't named, such as most elements' outer s, or in no orbital, as between the atoms. Most metals' empty p shells aren't projected on, so their neighbours' counts and shares take in part of that weight.", "These states are calculated without spin–orbit coupling, which would split Au 5d and Br 4p."], "caution": "The crystal's structure or ground state is in some doubt; see the notes after the results.", "structure": {"cell": {"a": 14.722, "b": 11.54, "c": 10.008, "beta": 130.72}, "sites": [["Au", "8f", 0.1187, 0.2552, 0.4975], ["Ga", "4e", 0, 0.8727, 0.25], ["Br", "8f", 0.1211, 0.2684, 0.7481], ["Br", "8f", 0.1297, 0.2694, 0.262], ["Br", "8f", 0.1313, 0.0233, 1.0045]], "relaxed_in": "r²SCAN+rVV10", "starting_structure": "a calculated one from the Alexandria database"}, "values": {"filled_shells": {"Au 5d": {"electrons_per_atom": 9.6, "centre_eV": -3.39, "lower_mark_eV": -5.4, "upper_mark_eV": -1.7}, "Ga 4s": {"electrons_per_atom": 1.0, "centre_eV": -8.8, "lower_mark_eV": -16.3, "upper_mark_eV": -5.8}, "Ga 4p": {"electrons_per_atom": 1.6, "centre_eV": null, "lower_mark_eV": null, "upper_mark_eV": -3.0}, "Br 4p": {"electrons_per_atom": 5.3, "centre_eV": -3.37, "lower_mark_eV": -5.8, "upper_mark_eV": -1.6}}, "states_at_the_fermi_level_per_eV_per_atom": 0.21, "mean_states_per_eV_per_atom_in_ranges_from_the_fermi_level": {"−1.5 to 0 eV": 0.21, "−0.3 to 0 eV": 0.2, "0 to 0.3 eV": 0.35, "0 to 1.5 eV": 0.074}, "shares_at_the_fermi_level_percent": {"Br 4p": 58, "Au 5d": 38, "the rest": 3}, "states_at_the_fermi_level_per_eV_per_atom_of_its_element": {"Au 5d": 0.37, "Ga 4s": 0.002, "Ga 4p": 0.007, "Br 4p": 0.19}}, "ground_state": {"method": "r²SCAN+rVV10", "program": "our DFT code", "energy_above_hull_meV_per_atom": 93, "magnetic_order": "none"}, "notes_on_the_results": {"notes": ["Part of Ga 4p lies far down, among the s bands, which pull its lower mark down to −16.2 eV, and can pull its centre too, which comes out at −7.77 eV, so neither is given as a value.", "Within 1.5 eV of the Fermi level the density of states, per eV and atom and averaged over about 0.1 eV, is highest (1.05) at the lower end of that range. Unaveraged, it is under 0.002, as in a gap or a very light band, from about +0.36 to +1.66 eV.", "The remaining notes are on the crystal's structure and ground state.", "In our runs, under 1% of the halogen-rich crystals that began from a measured structure were metals without moments. So the real crystal may distort, split its valences or take moments, and have a gap, though HSE06 seldom opened one in such a metal's own structure."]}, "run_times": {"this_property": ["Our DFT code, r²SCAN+rVV10 single point with density of states (18 atoms, 5×5×5 k-mesh, 9×9×9 k-mesh for the density of states): 3.6 min on 16 vCPUs (Intel Xeon)."]}}